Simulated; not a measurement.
{"what": "The least recoil energy that knocks H off a surface, as in sputtering and in the ion step of plasma atomic layer etching", "surface": "Si(111), with one H on each top Si atom, then modified (added HCl: 2 in the cell, or 1.7 per nm²)", "kick": "It's given to the H atom, along the outward normal.", "series": "Other records change the material, its ending, the modifier, its coverage, the kicked atoms or the angle.", "method": "Born–Oppenheimer molecular dynamics in plane-wave PAW DFT, with r²SCAN in VASP, a cutoff of 400 eV and no dipole correction. It has a shifted 2×2 mesh, Gaussian smearing of 0.08 eV, whose free energy it follows, and the PAW files Cl, H and Si.", "search": "The kicked atoms are given one common velocity, and the rest start still, at 0 K. Velocity Verlet moves them on VASP's forces, with no thermostat and a time step that keeps each move under about 0.1 Å. As bonds stretch, the electrons are solved again from spin-polarised starts, and a lower state is taken. A trial near the threshold then goes back to about where that state became the lower. The energy that it still gains is added to the outward motion of the kicked atoms and their ligands. A trial ends once the leading atom has turned back, or has come clear, with whatever it carries, by 2.5 Å more than the covalent radii's sum and at least 4 Å, or by 0.8 Å less once it's over the whole slab and pulled by under 0.2 eV/Å. One that does neither in 1.6 ps or 700 steps, or that nears the slab's next image, counts as not leaving. One that is clear counts as leaving if it has energy to spare. That is its kinetic energy along the normal, less the binding that remains and the numerical drift of the total energy, of which a hot molecule, or one with atoms that weren't kicked, is charged only its rise's share. The binding comes from the slab and the fragment calculated apart, each neutral and as it stands. Kicks are tried until one that takes it off and one that doesn't lie within 6%. That assumes that a stronger kick never does less, which can fail where the atom runs into others or can take them with it. Where that seemed likely, a weaker kick was tried too.", "limits": "This is one site and one direction, and counts only the first flight. What leaves is taken to be neutral, and the electrons stay in their lowest state that was found. Their total spin is free to change, which a real flight may be too quick for, and would then cost more. There are no vibrations, which would spread the threshold, and no spin–orbit coupling, which would lower it for a heavy open-shell atom. It isn't the ion energy at which sputtering begins, since an ion passes on only part of its energy, and that has to be turned outwards.", "check_against_measurements": "Three thresholds in r²SCAN were checked against electron-beam damage. A threshold's largest part is the energy to free an atom, which was checked by 24 elements' cohesive energies, without zero-point or spin–orbit terms. In r²SCAN those are a mean of 0.36 eV (6%) off, and the differences between elements 0.51 eV (25%), of which 94% have the right sign. The three thresholds meet the marks that were set beforehand, but those differences miss theirs, of 20%, so a comparison between elemental solids is rough. Its bonds to other elements weren't checked.", "slab": "Cl₂H₂₀Si₅₄, over 115 Å². The slab was cut from the bulk crystal, with 3 bilayers and an H-capped back. The lowest bilayer and its H are held. The modified layer is the lowest, in r²SCAN+rVV10 in our DFT code, of those that learned potentials proposed after 3,725 trial structures. A plasma leaves a layer that is less ordered, and often thicker. Its lattice is r²SCAN+rVV10's, from our DFT code. Its free atoms were relaxed in r²SCAN in VASP, to a largest force of 0.03 eV/Å.", "threshold_in_r²SCAN": {"eV": 4.02, "between_eV": [3.916, 4.131], "found": "as the middle of those two kicks, to within 2.7%", "the_H_leaves_just_above_it_as": "H", "ratio_to_the_frozen_removal_energy": 1.1}, "the_kicked_atoms": {"about": "In r²SCAN, before the kick. Bonds are judged by distance, up to 1.25 times the covalent radii's sum, but none is counted between a compound's cations, and only one for an H on a non-metal. Bader's charges scatter by about 0.1 e between like atoms, and divide a bond between the host's own atoms unreliably.", "kicked_mass_Da": 1.0, "depth_of_the_H_under_the_highest_atom_Å": 0.0, "bonds_to_the_rest_Å": {"H–Si": [1.48]}, "Bader_charges_e": {"the_kicked_H": -0.61, "mean_of_the_atoms_that_hold_it": {"Si": 1.37}}, "the_slab's_gap_on_these_k_points_eV": 1.53}, "frozen_removal_energy": {"about": "The energy to take the kicked atoms far away with every atom frozen, theirs and the slab's, as single points on the r²SCAN structure. The slab and the free atoms are each neutral, and each the lowest that a few starting spins led to. The other methods start from r²SCAN's electronic states, and only rVV10 has long-range dispersion. Nothing relaxes, so it's more than a desorption energy.", "eV": {"r²SCAN": 3.65, "r²SCAN+rVV10": 3.66, "PBEsol": 3.65, "RPBE": 3.48, "HSE06": 3.63}, "the_methods": "agree that it costs energy", "spread_eV": 0.17, "spread_%_of_r²SCAN's": 4.8, "moments_in_r²SCAN_μB": {"free H": 1, "the slab that is left": 1.0}}, "trials_in_r²SCAN": [{"kick_eV": 3.916, "outcome": "the H turned back", "after_fs": 60, "steps_calculated": 54, "highest_rise_Å": 2.45, "gained_by_changes_of_spin_state_eV": 0.03, "drift_of_the_total_energy_%_of_the_kick": -0.2}, {"kick_eV": 4.131, "outcome": "H leaves", "after_fs": 21, "steps_calculated": 35, "highest_rise_Å": 2.67, "kinetic_energy_along_the_normal_eV": 0.2, "binding_that_remains_eV": 0.07, "spare_eV": 0.14, "gained_by_changes_of_spin_state_eV": 0.01, "drift_of_the_total_energy_%_of_the_kick": -0.1}, {"kick_eV": 5.403, "outcome": "H leaves", "after_fs": 12, "steps_calculated": 30, "highest_rise_Å": 2.61, "kinetic_energy_along_the_normal_eV": 1.6, "binding_that_remains_eV": 0.07, "spare_eV": 1.53, "gained_by_changes_of_spin_state_eV": 0.03, "drift_of_the_total_energy_%_of_the_kick": 0.0}], "the_slowest_flight_that_left": {"about": "In r²SCAN, after the kick of 4.131 eV. The rise, the kinetic energy and the pull are along the normal, for the centre of mass of the kicked atoms with any ligands that hung on them, less any that have broken away. Their moment is that within the PAW spheres, which hold only part of it.", "columns": ["fs", "rise_Å", "kinetic_energy_eV", "the_cell's_potential_energy_eV", "pull_back_eV_per_Å", "moment_μB"], "rows": [[1.98, 0.54, 3.3, 0.81, 2.54, 0.0], [4.34, 1.06, 1.89, 2.1, 2.66, 0.0], [7.51, 1.55, 0.86, 3.0, 1.3, 0.28], [11.71, 2.0, 0.44, 3.4, 0.64, 0.34], [18.8, 2.54, 0.22, 3.65, 0.21, 0.37]], "hardest_pull_eV_per_Å": 2.76, "at_a_rise_of_Å": 0.8, "as_H_comes_clear": {"angle_from_the_normal_deg": 45, "kinetic_energy_of_its_sideways_motion_eV": 0.21, "kinetic_energy_of_the_slab_eV": 0.04, "largest_move_of_an_atom_of_the_slab_Å": 0.2}}, "least_energy_of_a_particle_that_could_give_the_kick": {"about": "By the kinematics of one elastic head-on collision, from the r²SCAN threshold. They hold only for one direct hit from behind the atom, as by an electron that has crossed a thin foil, and aren't thresholds for a plasma's ions.", "an_ion_eV": {"He": 6.26, "Ne": 22.2, "Ar": 41.9, "Kr": 85.6, "Xe": 133.0}, "an_electron_keV": 1.85}, "tests_of_the_method": {"The frozen removal energy in r²SCAN on a Γ-centred 3×3 mesh": {"eV": 3.65, "difference_eV": 0.0, "difference_%": 0.0}}, "structure": {"about": "In Å, with atoms counted from 0.", "cell": [[11.531, 0.0, 0.0], [-5.766, 9.986, 0.0], [0.0, 0.0, 24.8]], "symbols": ["Si", "Si", "Si", "Si", "Si", "Si", "Si", "Si", "Si", "Si", "Si", "Si", "Si", "Si", "Si", "Si", "Si", "Si", "H", "H", "H", "H", "H", "H", "H", "H", "H", "Si", "Si", "Si", "Si", "Si", "Si", "Si", "Si", "Si", "Si", "Si", "Si", "Si", "Si", "Si", "Si", "Si", "Si", "Si", "Si", "Si", "Si", "Si", "Si", "Si", "Si", "Si", "Si", "Si", "Si", "Si", "Si", "Si", "Si", "Si", "Si", "H", "H", "H", "H", "Cl", "H", "H", "H", "H", "Cl", "H", "H", "H"], "positions": [[1.922, 7.767, 3.496], [5.766, 1.11, 3.496], [3.844, 4.438, 3.496], [5.766, 7.767, 3.496], [9.609, 1.11, 3.496], [7.687, 4.438, 3.496], [-1.922, 7.767, 3.496], [1.922, 1.11, 3.496], [0.0, 4.438, 3.496], [0.0, 6.658, 4.28], [3.844, 0.0, 4.28], [1.922, 3.329, 4.28], [3.844, 6.658, 4.28], [7.687, 0.0, 4.28], [5.766, 3.329, 4.28], [-3.844, 6.658, 4.28], [0.0, 0.0, 4.28], [-1.922, 3.329, 4.28], [1.922, 7.767, 2.0], [5.766, 1.11, 2.0], [3.844, 4.438, 2.0], [5.766, 7.767, 2.0], [9.609, 1.11, 2.0], [7.687, 4.438, 2.0], [-1.922, 7.767, 2.0], [1.922, 1.11, 2.0], [0.0, 4.438, 2.0], [3.847, 6.658, 6.631], [7.672, 0.007, 6.645], [5.769, 3.332, 6.631], [-3.86, 6.668, 6.613], [-5.763, 9.983, 6.63], [-1.919, 3.327, 6.622], [0.003, 6.661, 6.623], [3.845, -0.006, 6.633], [1.936, 3.323, 6.625], [1.922, 5.542, 7.398], [-0.012, 8.862, 7.443], [3.855, 2.214, 7.422], [5.772, 5.547, 7.426], [3.835, 8.883, 7.406], [7.696, 2.238, 7.43], [-1.939, 5.558, 7.35], [-3.839, 8.871, 7.427], [0.008, 2.221, 7.396], [5.782, 5.566, 9.781], [3.823, 8.88, 9.752], [7.726, 2.277, 9.787], [-2.654, 5.978, 11.902], [-3.855, 8.866, 9.779], [0.038, 2.195, 9.736], [1.953, 5.547, 9.739], [-0.019, 8.818, 9.803], [3.874, 2.194, 9.777], [3.862, 4.438, 10.479], [1.928, 7.749, 10.547], [5.814, 1.088, 10.528], [7.475, 4.37, 10.883], [5.734, 7.789, 10.542], [9.632, 1.12, 10.495], [0.223, 4.31, 10.679], [-1.974, 8.001, 10.881], [1.934, 1.091, 10.519], [-1.996, 5.592, 8.839], [-1.654, 5.404, 12.835], [-1.946, 8.851, 12.114], [6.762, 3.916, 12.118], [3.784, 4.482, 12.561], [-3.863, 11.086, 12.009], [0.468, 4.165, 12.136], [1.946, 7.731, 12.038], [0.045, 11.081, 12.019], [9.649, 1.129, 12.578], [5.697, 7.81, 12.031], [-1.045, 5.048, 10.481], [-3.718, 6.587, 12.762]], "held_atoms": [0, 1, 2, 3, 4, 5, 6, 7, 8, 9, 10, 11, 12, 13, 14, 15, 16, 17, 18, 19, 20, 21, 22, 23, 24, 25, 26], "kicked_atoms": [64], "direction_of_the_kick": [0, 0, 1], "moves_of_over_0.2_Å_by_the_end_of_the_trial_at_4.131_eV": {"H 64": [-0.98, 0.57, 2.67]}}, "run_times": ["r²SCAN relaxation in VASP (76 atoms): 311 s on 32 vCPUs (AMD EPYC).", "single point in VASP (r²SCAN), 6 runs (75 to 76 atoms): 56 to 323 s each on 32 vCPUs (AMD EPYC, Intel Xeon).", "single points of a free atom or molecule in VASP, in several spin states (r²SCAN) (1 atoms): 19 s on 16 vCPUs (Intel Xeon).", "a leg of a r²SCAN trajectory in VASP, 3 runs (76 atoms): 1,707 to 3,492 s each on 32 vCPUs (Intel Xeon).", "single points in VASP (r²SCAN, r²SCAN+rVV10, PBEsol, RPBE), 2 runs (75 to 76 atoms): 119 to 250 s each on 32 vCPUs (AMD EPYC).", "single points of a free atom or molecule in VASP, in several spin states (r²SCAN, r²SCAN+rVV10, PBEsol, RPBE) (1 atoms): 44 s on 16 vCPUs (Intel Xeon).", "r²SCAN single point in VASP, with Bader's charges by critic2 (76 atoms): 176 s on 32 vCPUs (Intel Xeon).", "single points in VASP (r²SCAN, HSE06), 2 runs (75 to 76 atoms): 750 to 1,087 s each on 32 vCPUs (AMD EPYC, Intel Xeon).", "single points of a free atom or molecule in VASP, in several spin states (r²SCAN, HSE06) (1 atoms): 64 s on 16 vCPUs (AMD EPYC)."]}